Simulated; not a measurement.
{"formula": "Cu3CdTi4O12", "space_group": "Im-3", "property": "magnetic ordering temperature, exchange couplings and magnons", "method": {"name": "r²SCAN+U (U = 3 eV on Cu and 1.4 eV on Ti) fit to collinear orders' energies, with a classical Monte Carlo", "program": "The DFT code and UppASD 6.0.2", "known_error": "Our tests had too few crystals with such spins to give its error."}, "notes": ["The couplings are from the energies of collinear orders, with the relaxed crystal held. 12 runs were made, in cells of up to 40 atoms. The k-meshes have 27 to 64 points.", "The magnons are from linear spin-wave theory without anisotropy.", "Without a U, this fit gave KCuF₃ five times its measured temperature, so with spins on Cu its temperatures may be far too high.", "The Curie–Weiss temperature is much rougher than an ordering temperature, and can have the wrong sign where couplings compete.", "A coupling's neighbours are the number of such pairs that an atom of its first site has, on average.", "With the same couplings, quantum spins S would have mean-field and Curie–Weiss temperatures (S + 1)/S times as large as these classical ones.", "With a U the couplings and magnons may still be too strong. Classical spins order too low, which can hide that in the temperature.", "The remaining notes are on the crystal's structure and ground state.", "In our tests on ten oxides and oxychlorides of divalent Cu, the gap in r²SCAN with a U missed measured ones by 0.4 eV on average, and was from 1.0 too narrow to 0.4 too wide.", "r²SCAN+U can choose the wrong magnetic order, or give one to a crystal that really has none."], "caution": "Some of these results are doubtful; see the notes after them.", "values": {"neel_temperature_K": 15, "mean_field_temperature_K": 18, "curie_weiss_temperature_K": -7.1, "model_keeps_the_order": true, "magnon_bandwidth_meV": 14, "fastest_magnon_speed_km_per_s": 4.1, "mean_spins_with_what_they_induce_μB": {"Cu": 1.0}, "chief_couplings": [{"pair": "Cu–Cu", "distance_Å": 3.7, "neighbours": 4, "spins": "opposed", "J_meV": 0.22}, {"pair": "Cu–Cu", "distance_Å": 5.23, "neighbours": 8, "spins": "parallel", "J_meV": 0.35}, {"pair": "Cu–Cu", "distance_Å": 6.41, "neighbours": 8, "spins": "opposed", "J_meV": -0.52}, {"pair": "Cu–Cu", "distance_Å": 7.4, "neighbours": 2, "spins": "parallel", "J_meV": -0.48}, {"pair": "Cu–Cu", "distance_Å": 7.4, "neighbours": 4, "spins": "parallel", "J_meV": -0.09}]}, "structure": {"cell": {"a": 7.397}, "sites": [["Cu", "6b", 0, 0.5, 0.5], ["Cd", "2a", 0, 0, 0], ["Ti", "8c", 0.25, 0.25, 0.25], ["O", "24g", 0, 0.179, 0.3042]], "relaxed_in": "r²SCAN+U (U = 3 eV on Cu and 1.4 eV on Ti)", "starting_structure": "a measured one from the Crystallography Open Database"}, "ground_state": {"method": "r²SCAN+U", "program": "dft", "energy_above_hull_meV_per_atom": 25, "magnetic_order": "antiferromagnetic"}, "notes_on_the_results": {"notes": ["They are fitted to E = −Σ J e·e over pairs of unit vectors, so a positive J favours parallel spins. There are 6 couplings, out to 7.4 Å, which take in those of longer bonds. The fit misses the energies by 0.02 meV per spin, where those energies span 5.7 meV per spin.", "All of one atom's couplings add up to: Cu +4.78 meV. In such a sum each counts as positive where it favours this order. In the model, parallel spins lie 3.3 meV per spin above this order, with the structure held.", "In the model this order is stable against every small turn, so no spiral, canting or other order lies lower.", "Couplings that oppose this order cancel 31% of those that favour it. The Monte Carlo's figure is sensitive to errors in that share."]}, "run_times": {"this_property": ["r²SCAN+U single point, 4 runs (spin-polarised): from 15 s to 25 s (both of those: 20 atoms, 4×4×4 k-mesh) on 4 vCPUs (AMD EPYC), summing to 85 s.", "r²SCAN+U single point, 8 runs (40 atoms, spin-polarised): from 17 s to 45 s (both of those: 30 k-points) on 16 vCPUs (AMD EPYC), summing to 3.9 min.", "UppASD, classical Heisenberg Monte Carlo temperature scan with the model's ground state and spin waves (6 spins and 78 couplings per cell, supercells of some thousands of spins): 16 s on 16 vCPUs (Intel Xeon).", "Together these used 73 vCPU-minutes."]}}